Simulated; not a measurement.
{"formula": "HoFe2Si2", "space_group": "I4/mmm", "property": "orbital make-up of the electronic states", "method": {"name": "r²SCAN, with Löwdin's projections of the states", "program": "our DFT code", "known_error": "In our tests on 61 crystals, our DFT code and VASP agreed within 0.05 eV on a centre and 1 point on a share nine times in ten, but another choice of orbitals often changes a share by 10 to 60% of itself, and typically moves a centre by 0.1 eV, or by 0.3 for an early metal's d and 0.7 for a metal's p."}, "notes": ["Our DFT code projects the states on free atoms' orbitals, made orthogonal by Löwdin's method, and our own script averages over energy, so counts and shares are approximate.", "A shell's centre is the mean energy of the middle 80% of its filled states, over all its element's atoms, and its marks are the means around their 10% and 90% points. Its count includes its share of the bonds, so a formally empty shell has one too.", "Energies are from the Fermi level, and states are counted down to −12 eV, or −17 for Ho 5d and Si 3p. A shell may have gaps between its marks, so its centre is a mean and needn't be a level. Weight in a distant band can pull a mark far out, and the centre too.", "Densities of states are of both spins, and are converged to about 5%, except beside narrow peaks and in dips. Those at the Fermi level are averaged over about 0.1 eV, so beside a steep edge they take in its tail.", "The rest of the states lies in shells that aren't named, such as most elements' outer s, or in no orbital, as between the atoms. Most metals' empty p shells aren't projected on, so their neighbours' counts and shares take in part of that weight.", "The d shell of Ho is wide enough to take in part of the neighbours' states, so its weight in the filled states and at the Fermi level can be too high.", "The remaining notes are on the crystal's structure and ground state.", "Ho is calculated as trivalent, with its 4f electrons held in the core, so their moment and levels are left out. Its PAW file is pslibrary's, regenerated with an added f projector that was set by agreement with VASP.", "r²SCAN can give a metal moments that are too large, or that the real one lacks, and can choose the wrong order."], "structure": {"cell": {"a": 3.842, "c": 10.43}, "sites": [["Ho", "2a", 0, 0, 0], ["Fe", "4d", 0, 0.5, 0.25], ["Si", "4e", 0, 0, 0.3863]], "relaxed_in": "r²SCAN", "starting_structure": "a calculated one from the Materials Project"}, "values": {"filled_shells": {"Ho 5d": {"electrons_per_atom": 2.4, "centre_eV": -2.96, "lower_mark_eV": -8.3, "upper_mark_eV": -0.5}, "Fe 3d": {"electrons_per_atom": 6.8, "centre_eV": -2.78, "lower_mark_eV": -4.6, "upper_mark_eV": -0.8}, "Si 3p": {"electrons_per_atom": 3.2, "centre_eV": -3.53, "lower_mark_eV": -6.5, "upper_mark_eV": -1.2}}, "states_at_the_fermi_level_per_eV_per_atom": 0.28, "mean_states_per_eV_per_atom_in_ranges_from_the_fermi_level": {"−1.5 to 0 eV": 0.66, "−0.3 to 0 eV": 0.32, "0 to 0.3 eV": 0.34, "0 to 1.5 eV": 0.65}, "shares_at_the_fermi_level_percent": {"Fe 3d": 47, "Ho 5d": 24, "Si 3p": 20, "the rest": 9}, "states_at_the_fermi_level_per_eV_per_atom_of_its_element": {"Ho 5d": 0.33, "Fe 3d": 0.32, "Si 3p": 0.14}}, "ground_state": {"method": "r²SCAN", "program": "our DFT code", "energy_above_hull_meV_per_atom": 0, "magnetic_order_without_4f_moments": "ferromagnetic"}, "notes_on_the_results": {"notes": ["Within 1.5 eV of the Fermi level the density of states, per eV and atom and averaged over about 0.1 eV, is highest (1.31) at +0.95 eV. It stays above half of that from +0.73 to +1.23 eV. Within 1.5 eV of the Fermi level it is lowest (0.26) at −0.05 eV."]}, "run_times": {"this_property": ["Our DFT code, r²SCAN single point with density of states (5 atoms, 10×10×10 k-mesh, 18×18×18 k-mesh for the density of states, spin-polarised): 17 s on 16 vCPUs (AMD EPYC)."]}}